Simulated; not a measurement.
{"formula": "Ba(OH)Br", "space_group": "Pnma", "property": "surface energy and band edges", "of": {"face": "(1 0 0)", "termination": "Br, with O at 0.79 Å beneath it as cut"}, "method": {"name": "r²SCAN on a slab, with HSE06 for the band edges that are marked so", "program": "dft", "known_error": "In our tests on ten faces, ionisation energies were on average 0.4 eV off in HSE06 and 0.8 in r²SCAN, and up to 1.1 and 1.7 too low (MgO), and seven faces' affinities 0.3 and 0.4 eV off on average, and up to 0.9 and 1.2; the surface energy is untested."}, "notes": ["The band edges are the crystal's own, and leave out the face's states in the gap.", "The cut breaks 8.7 Ba–Br (3.50 Å) and 4.3 Ba–O (2.61 Å) bonds per nm², for the two new faces together.", "The slab is bare and stoichiometric. A learned potential (PET-OMat) chose its cut and starting positions, from which r²SCAN relaxed it, with its middle held. A reconstruction may have been missed.", "The remaining notes are on the crystal's structure and ground state.", "The gap in r²SCAN is typically 20 to 30% too narrow, by our tests."], "values": {"surface_energy_J_per_m2": 0.42, "ionisation_energy_eV": 7.13, "electron_affinity_eV": 2.08, "ionisation_energy_hse06_eV": 7.75, "electron_affinity_hse06_eV": 2.01, "gap_at_face_eV": 4.5, "filled_surface_states_above_valence_top_eV": 0.56, "tensile_surface_stress_averaged_over_directions_N_per_m": 0.1, "outer_atoms_move_out_from_slab_middle_A": {"Br": -0.17}}, "structure": {"cell": {"a": 7.606, "b": 4.391, "c": 10.523}, "sites": [["Ba", "4c", 0.1966, 0.25, 0.0919], ["O", "4c", 0.3612, 0.25, 0.4624], ["H", "4c", 0.2645, 0.25, 0.4032], ["Br", "4c", 0.4654, 0.25, 0.8227]], "relaxed_in": "r²SCAN", "starting_structure": "a calculated one from the Materials Project", "slab": {"atoms": 48, "thickness_A": 22.8, "surface_cell": {"a": 4.39, "b": 10.52, "gamma": 90.0}}}, "ground_state": {"method": "r²SCAN", "program": "dft", "energy_above_hull_meV_per_atom": 0, "magnetic_order": "none"}, "notes_on_the_results": {"notes": ["Another cut of this face gives 0.33 J/m²."]}, "run_times": {"this_property": ["The learned potential PET-OMat, first guess at the structure, which DFT may not use (16 atoms): 8 s on 4 vCPUs (Intel Xeon).", "The learned potential PET-OMat, screening and relaxations of candidate slabs, 3 runs (at most 128 atoms): from 54 s (1 face) to 13 min (13 faces) on 16 vCPUs (AMD EPYC), summing to 16 min.", "r²SCAN relaxation in a fixed cell, 7 runs (cell with vacuum): from 16 s (32 atoms, 8 k-points, 6 steps) to 74 s (32 atoms, 8 k-points, 8 steps) on 16 vCPUs, summing to 3.5 min.", "r²SCAN relaxation in a fixed cell (16 atoms, 12 k-points, cell with vacuum, 5 steps): 18 s on 4 vCPUs (AMD EPYC).", "r²SCAN single point, 4 runs (10 k-points, cell with vacuum): from 15 s (48 atoms) to 24 s (32 atoms) on 16 vCPUs, summing to 76 s.", "r²SCAN single point, 11 runs: from 6 s (16 atoms, 40 k-points) to 26 s (32 atoms, 10 k-points, cell with vacuum) on 4 vCPUs (AMD EPYC), summing to 2.3 min.", "r²SCAN single point with band energies, 4 runs (cell with vacuum): from 30 s to 59 s (both of those: 48 atoms, 10 k-points, bands at 21 k-points) on 16 vCPUs, summing to 2.9 min.", "r²SCAN single point with band energies, 2 runs (16 atoms, bands at 1 k-point): 5 s (20 k-points) and 6 s (30 k-points) on 4 vCPUs (AMD EPYC).", "HSE06 single point, 5 runs: from 12 s (16 atoms, 20 k-points) to 79 s (32 atoms, 6 k-points, cell with vacuum) on 16 vCPUs, summing to 2.6 min.", "Together these used 7.2 vCPU-hours.", "These runs were for 4 cuts of its faces together."]}}